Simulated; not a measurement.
{"formula": "URu6P4", "space_group": "P-6m2", "property": "Mössbauer parameters", "of": {"nucleus": "99Ru"}, "method": {"name": "r²SCAN", "program": "dft", "known_error": "In our tests its isomer shifts missed 11 measured ones by 0.06 mm/s on average, of a range of 1.9."}, "notes": ["The parameters are for atoms at rest. Velocities are for the γ ray of 89.4 keV. The coupling is eQVzz, for the excited level's tabulated quadrupole moment Q of +231 mb (Stone, IAEA, INDC(NDS)-0833, 2021). A site's number counts its element's sites in the structure's order.", "The hyperfine field rests on the calculated magnetic order, leaves out its orbital and dipolar parts, which can be as large, and isn't given as a value. In our tests on two oxides, with parallel spins, it was 0.9 and 2.9 times the measured one.", "The isomer shift is against Ru metal, from the density at the nucleus by a straight line that is fitted to the measured shifts of 11 sites. Four of those are complex ions, which we calculated in salts of our own choice. We haven't compared this nucleus's calculated couplings with measured ones.", "Spin–orbit coupling is left out, which can move the gradients at and beside U. In our tests it moved some heavy elements' by next to nothing, and Bi's in Bi₂Se₃ by over half.", "The gradients are those of the magnetic state, whose order, uneven filling of the orbitals or slight distortion can give a site a gradient or an asymmetry that the structure's symmetry forbids.", "Where the asymmetry is near 1, the signs and Vzz's axis say little.", "The remaining notes are on the crystal's structure and ground state.", "A partly filled 5f shell has several states in r²SCAN, and a calculation can end in one that is up to 0.1 eV per atom above the lowest, with another gap and another ranking of the magnetic orders. In our tests, r²SCAN's volumes for metals with moments on uranium ran from 4% too small to 7% too large.", "DFT can miss strong correlation in the 5f bands of uranium, so the real states at the Fermi level may be quite different.", "r²SCAN can give a metal moments that are too large, or that the real one lacks, and can choose the wrong order."], "caution": "The crystal's structure or ground state is in some doubt; see the notes after the results.", "structure": {"cell": {"a": 6.885, "c": 3.742}, "sites": [["U", "1a", 0, 0, 0], ["Ru", "3j", 0.533, 0.467, 0], ["Ru", "3k", 0.1974, 0.8026, 0.5], ["P", "1c", "1/3", "2/3", 0], ["P", "3k", 0.8065, 0.1935, 0.5]], "relaxed_in": "r²SCAN", "starting_structure": "a calculated one from the Alexandria database"}, "values": {"sites": {"Ru1": {"isomer_shift_mm_per_s": -0.47, "quadrupole_coupling_mm_per_s": 0.44, "Vzz_1e21_V_per_m2": 5.62, "asymmetry": 0.86, "Vzz_axis": "at right angles to c", "contact_hyperfine_field_T": null}, "Ru2": {"isomer_shift_mm_per_s": -0.4, "quadrupole_coupling_mm_per_s": -0.32, "Vzz_1e21_V_per_m2": -4.15, "asymmetry": 0.07, "Vzz_axis": "at right angles to c", "contact_hyperfine_field_T": null}}, "mean_isomer_shift_mm_per_s": -0.43}, "ground_state": {"method": "r²SCAN", "program": "dft", "energy_above_hull_meV_per_atom": 0, "magnetic_order": "ferromagnetic"}, "notes_on_the_results": {"notes": ["At Ru1 the calculation gives a contact hyperfine field of −2.0 T, counted as positive along the crystal's net spin moment.", "At Ru2 the calculation gives a contact hyperfine field of +1.2 T, counted as positive along the crystal's net spin moment.", "By Löwdin's projections, Ru1's d orbitals hold 7.40 electrons, and dxy + dx²−y² − (dxz + dyz)/2 − dz² is +0.08, with z along the axis of Vzz; Ru2's d orbitals hold 7.41 electrons, and dxy + dx²−y² − (dxz + dyz)/2 − dz² is 0.00, with z along the axis of Vzz. These counts move charge from anions to cations, so they compare only between sites with like neighbours, and to about 0.03 electron. A positive imbalance makes Vzz more positive, but uneven p orbitals, which aren't counted, often outweigh it.", "The remaining notes are on the crystal's structure and ground state.", "The ground state's moments on uranium are the spins alone, without the orbital moments that spin–orbit coupling brings. The real moments on uranium, and their order, may be quite different, and in many such metals they vanish."]}, "run_times": {"this_property": ["r²SCAN single point with electric field gradients (11 atoms, 1,700 k-points, spin-polarised): 34 s on 16 vCPUs (AMD EPYC).", "r²SCAN single point with electric field gradients (11 atoms, 637 k-points, spin-polarised): 49 s on 4 vCPUs (AMD EPYC).", "r²SCAN single point (11 atoms, 1,024 k-points, spin-polarised): 54 s on 16 vCPUs (Intel Xeon).", "Together these used 27 vCPU-minutes."]}}